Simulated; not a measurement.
{"formula": "ScMgPt6", "space_group": "P4/mmm", "property": "plasma frequency and Fermi velocity", "method": {"name": "r²SCAN", "program": "The DFT code and BoltzTraP2 26.3.1", "known_error": "In our tests on 28 metals, its plasma frequencies missed the measured ones by 13% in the median and were mostly too high, most of all in the magnets Fe and FeSn, at 1.7 and 2.6 times the measured."}, "notes": ["BoltzTraP2 interpolated the bands from 400 irreducible k-points. The sums over the Fermi surface are at 300 K, without spin–orbit coupling. The plasma frequency is Drude's, unscreened. All electrons are taken to have one mean free path λ, which isn't calculated. Correlations that make electrons heavier are left out."], "structure": {"cell": {"a": 3.958, "c": 7.884}, "sites": [["Sc", "1a", 0, 0, 0], ["Mg", "1b", 0, 0, 0.5], ["Pt", "1c", 0.5, 0.5, 0], ["Pt", "1d", 0.5, 0.5, 0.5], ["Pt", "4i", 0, 0.5, 0.2526]], "relaxed_in": "r²SCAN", "starting_structure": "a calculated one from the Alexandria database"}, "values": {"plasma_frequency_eV": 5.37, "rms_fermi_velocity_1e5_m_per_s": 4.47, "resistivity_times_mean_free_path_1e-16_ohm_m2": 8.4, "lowest_plasma_frequency_eV": 5.0, "highest_plasma_frequency_eV": 5.55, "resistivity_times_mean_free_path_along_best_axis_1e-16_ohm_m2": 7.99, "resistivity_times_mean_free_path_along_worst_axis_1e-16_ohm_m2": 9.36}, "ground_state": {"method": "r²SCAN", "program": "dft", "energy_above_hull_meV_per_atom": 0, "magnetic_order": "none"}, "notes_on_the_results": {"notes": ["The plasma frequency is 5.55 eV in the ab plane and 5.00 along c, with a root mean square of 5.37. On their own k-mesh, these sums have 0.85 states per eV and atom at the Fermi level.", "The resistivity times λ is 7.99 × 10⁻¹⁶ Ω m² in the ab plane and 9.36 along c, with a harmonic mean of 8.40."]}, "run_times": {"this_property": ["r²SCAN single point with band energies, 2 runs (8 atoms, 384 k-points): 13 s (bands at 72 k-points) and 20 s (bands at 168 k-points) on 4 vCPUs (AMD EPYC).", "r²SCAN single point with band energies, 3 runs (8 atoms, 384 k-points): from 10 s to 14 s (both of those: bands at 320 k-points) on 16 vCPUs (AMD EPYC), summing to 34 s.", "BoltzTraP2, band interpolation and Boltzmann transport, 3 runs (8 atoms): from 8 s (8 bands, 72 irreducible k-points) to 14 s (8 bands, 400 irreducible k-points) on 4 vCPUs (AMD EPYC), summing to 32 s.", "Together these used 13 vCPU-minutes."]}}